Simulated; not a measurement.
{"formula": "Ni3Tl2S2", "space_group": "R-3m", "property": "surface energy and work function", "of": {"face": "(0 1 -1 2)", "terminations": ["NiTl2, with S at 1.79 Å beneath it as cut", "S, with 2 Ni at 0.17 Å beneath it as cut"]}, "method": {"name": "r²SCAN on a slab", "program": "dft", "known_error": "In our r²SCAN tests on four faces of Fe and Ni, work functions were 0.25 to 1.0 eV too low, and Fe's mean surface energy matched measurement; other magnets' are untested."}, "notes": ["The slab was started in the crystal's magnetic order, and no other was tried at the face.", "The surface stress is rough: in our test on one face of a metal, it went from 0.8 to 1.9 N/m with the mesh and the thickness.", "The cut breaks 13.0 Ni–Tl (2.74 to 2.80 Å), 6.5 Ni–Ni (2.74 Å) and 3.3 Ni–S (2.15 Å) bonds per nm², besides 13.0 Tl–S (3.17 to 3.28 Å) contacts, for the two new faces together.", "The slab's two sides differ, so its energy and stress are their means, and any pair of numbers is in the order of the terminations.", "The slab is bare and stoichiometric. A learned potential (PET-OMat) chose its cut and starting positions, from which r²SCAN relaxed it, with its middle held. A reconstruction may have been missed, and no other thickness was tried.", "The values leave out spin–orbit coupling."], "caution": "The crystal's structure or ground state is in some doubt; see the notes after the results.", "structure": {"cell": {"a": 5.487, "c": 13.879}, "sites": [["Ni", "9d", 0.5, 0, 0.5], ["Tl", "3a", 0, 0, 0], ["Tl", "3b", 0, 0, 0.5], ["S", "6c", 0, 0, 0.2719]], "relaxed_in": "r²SCAN", "starting_structure": "a calculated one from the Materials Project", "slab": {"atoms": 21, "thickness_A": 11.8, "surface_cell": {"a": 5.49, "b": 5.61, "gamma": 90.0}}}, "values": {"mean_surface_energy_J_per_m2": 0.74, "work_function_eV": [3.9, 5.56], "mean_tensile_surface_stress_averaged_over_directions_N_per_m": 0.8, "outer_atoms_move_out_from_slab_middle_A": [{"Tl": 0.12, "Ni": -0.17}, {"S": 0.04}]}, "ground_state": {"method": "r²SCAN", "program": "dft", "energy_above_hull_meV_per_atom": 0, "magnetic_order": "ferromagnetic", "kind_of_order_is_decided_in_this_method": false}, "notes_on_the_results": {"notes": ["The remaining notes are on the crystal's structure and ground state.", "The magnetic order is undecided, since the lowest states are too close to rank with confidence. DFT often gives a metal weak moments that the real one lacks, so this one's may not be real."]}, "run_times": {"this_property": ["The learned potential PET-OMat, first guess at the structure, which DFT may not use (7 atoms): 10 s on 4 vCPUs (AMD EPYC).", "The learned potential PET-OMat, screening and relaxations of candidate slabs, 3 runs (at most 96 atoms): from 49 s (1 face) to 4.1 min (12 faces) on 16 vCPUs, summing to 5.8 min.", "r²SCAN relaxation in a fixed cell, 4 runs (spin-polarised, cell with vacuum, 5 steps): from 59 s (21 atoms, 49 k-points) to 4.2 min (42 atoms, 28 k-points) on 16 vCPUs, summing to 9.2 min.", "r²SCAN single point, 8 runs (spin-polarised): from 27 s (7 atoms, 1,500 k-points) to 6.9 min (42 atoms, 60 k-points, cell with vacuum) on 16 vCPUs (Intel Xeon), summing to 23 min.", "Together these used 10 vCPU-hours.", "These runs were for 4 cuts of its faces together."]}}